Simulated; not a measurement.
{"formula": "RhPdZn2", "space_group": "P4/mmm", "property": "electric field gradients and quadrupole couplings", "method": {"name": "r²SCAN", "program": "our DFT code", "known_error": "In our tests on 74 crystals, 83 quadrupole couplings of various elements lay typically 10% from the measured ones, and within 25% four times in five, though small ones can be far off."}, "notes": ["The gradients are for atoms at rest. Vzz is the tensor's principal value of largest size. A coupling is the size of eQVzz/h, for the isotope's tabulated quadrupole moment Q (Stone, IAEA, INDC(NDS)-0833, 2021).", "The gradient at Pd is what is left of large parts that cancel. In our repeats of gradients over 0.3 × 10²¹ V/m² that passed our other checks, our DFT code's and VASP's sizes differed by over a quarter at 3 of 36 sites of Pd and 12 of 55 of Pt."], "caution": "Some of these results are doubtful; see the notes after them.", "values": {"sites": {"Rh": {"Vzz_1e21_V_per_m2": -1.64, "asymmetry": 0.0}, "Pd": {"Vzz_1e21_V_per_m2": 2.5, "asymmetry": 0.0, "isotope": "105Pd", "quadrupole_coupling_size_MHz": 39.9, "highest_NQR_line_MHz": 12.0}, "Zn": {"Vzz_1e21_V_per_m2": 1.95, "asymmetry": 0.78, "Vzz_axis": "at right angles to c", "isotope": "67Zn", "quadrupole_coupling_size_MHz": 5.76, "highest_NQR_line_MHz": 1.58}}}, "structure": {"cell": {"a": 4.225, "c": 3.034}, "sites": [["Rh", "1a", 0, 0, 0], ["Pd", "1c", 0.5, 0.5, 0], ["Zn", "2e", 0, 0.5, 0.5]], "relaxed_in": "r²SCAN", "starting_structure": "a calculated one from the Open Quantum Materials Database"}, "ground_state": {"method": "r²SCAN", "program": "our DFT code", "energy_above_hull_meV_per_atom": 0, "magnetic_order": "none"}, "notes_on_the_results": {"notes": ["At Rh and Pd, a coarser mesh of k-points may change the gradient by up to a quarter, or by 0.04 × 10²¹ V/m² where it is small."]}, "run_times": {"this_property": ["Our DFT code, r²SCAN single point with electric field gradients (4 atoms, 18,050 k-points): 19 s on 16 vCPUs (AMD EPYC).", "Our DFT code, r²SCAN single point with electric field gradients (4 atoms, 7,056 k-points): 33 s on 4 vCPUs (AMD EPYC).", "Together these used 7.3 vCPU-minutes."]}}